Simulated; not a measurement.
{"formula": "CaMn2F10", "space_group": "C2", "property": "dielectric response", "method": {"name": "r²SCAN+U (U = 1.7 eV on Mn) finite displacements for the vibrations and the Born charges, by forces and Berry phases, and HSE06 perturbation theory for the electronic permittivity, at 0 K, in its magnetic order", "program": "dft", "known_error": "In our tests of this method on magnetic insulators in which HSE06 gave a value, most of them with a U, the electronic permittivity was typically 5% from the measured one (12 crystals, whose mean errors reached 10%), and the static one typically 7% (15, many measured at room temperature, whose mean errors reached 21%)."}, "notes": ["Perturbation theory here doesn't take r²SCAN with spin, so the electronic permittivity is HSE06's, on the same structure.", "The indices and the reflectance, at normal incidence, hold well below the gap and above the vibrations, and the polarisability is by Clausius and Mossotti's relation. A single permittivity is a mean over directions, and the single index and the reflectance follow from the mean electronic permittivity. The principal indices are listed lowest first, and the birefringence is their spread.", "Tensors have x along a and y in the plane of a and b, and a Born tensor is that of the atom at its site's listed position, with a row for each direction of the field. An element's sites are numbered in the structure's order.", "The listed frequencies are harmonic, at Γ and transverse, with each degenerate set given once, and a negative one is imaginary. Stability away from Γ wasn't calculated.", "The remaining notes are on the crystal's structure and ground state.", "In our tests on five chlorides and bromides, the gap in r²SCAN with a U was up to 1.5 eV too narrow. We have tested no fluoride, whose gap may be several eV too narrow.", "r²SCAN+U can choose the wrong magnetic order, or give one to a crystal that really has none."], "caution": "The crystal's structure or ground state is in some doubt; see the notes after the results.", "values": {"static_permittivity": null, "electronic_permittivity": 2.31, "ionic_permittivity": null, "refractive_index": 1.52, "principal_refractive_indices": [1.515, 1.516, 1.53], "birefringence": 0.015, "reflectance_below_the_gap": 0.043, "electronic_polarisability_Å3_per_formula_unit": 13.6, "static_permittivity_tensor": null, "electronic_permittivity_tensor": [[2.3, 0, -0.02], [0, 2.3, 0], [-0.02, 0, 2.33]], "born_charges_e": [{"site": "Ca", "mean": 2.7, "tensor": [[2.76, 0, 0.19], [0, 3.1, 0], [0.27, 0, 2.24]]}, {"site": "Mn", "mean": 3.8, "tensor": [[3.66, -0.23, -0.39], [0.09, 3.4, -0.08], [-0.42, 0.48, 4.33]]}, {"site": "F1", "mean": -1.2, "tensor": [[-0.73, 0, 0.97], [0, -0.53, 0], [0.92, 0, -2.34]]}, {"site": "F2", "mean": -1.25, "tensor": [[-0.83, 0, 1.13], [0, -0.26, 0], [1.17, 0, -2.66]]}, {"site": "F3", "mean": -0.95, "tensor": [[-0.51, 0.11, 0.1], [0.01, -1.66, 0.24], [0.13, 0.09, -0.66]]}, {"site": "F4", "mean": -1.08, "tensor": [[-0.55, -0.34, 0.15], [-0.3, -1.97, 0.48], [0.12, 0.38, -0.72]]}, {"site": "F5", "mean": -0.76, "tensor": [[-1.21, 0.15, -0.35], [0.08, -0.39, 0.03], [-0.37, 0.02, -0.68]]}, {"site": "F6", "mean": -1.13, "tensor": [[-1.98, -0.17, -0.65], [-0.13, -0.53, -0.08], [-0.64, -0.05, -0.88]]}], "infrared_active_frequencies_cm-1": [-48, 18, 48, 116, 134, 148, 157, 178, 182, 206, 210, 225, 230, 230, 242, 265, 283, 290, 291, 297, 300, 314, 326, 329, 351, 472, 510, 533, 534, 554, 624, 633, 645, 658, 715, 720], "permittivity_that_each_adds": null, "other_optical_frequencies_cm-1": [], "highest_polar_longitudinal_frequency_cm-1": 783}, "structure": {"cell": {"a": 8.849, "b": 6.466, "c": 7.251, "beta": 115.26}, "sites": [["Ca", "2a", 0, 0, 0], ["Mn", "4c", 0.0044, 0.462, 0.2548], ["F", "2a", 0, 0.3879, 0], ["F", "2b", 0, 0.5321, 0.5], ["F", "4c", 0.0241, 0.1902, 0.7284], ["F", "4c", 0.0261, 0.7312, 0.2094], ["F", "4c", 0.219, 0.4306, 0.3701], ["F", "4c", 0.2219, 0.4958, 0.8725]], "relaxed_in": "r²SCAN+U (U = 1.7 eV on Mn)", "starting_structure": "a calculated one from the Materials Project"}, "ground_state": {"method": "r²SCAN+U", "program": "dft", "energy_above_hull_meV_per_atom": 52, "magnetic_order": "antiferromagnetic", "kind_of_order_is_decided_in_this_method": false}, "notes_on_the_results": {"notes": ["The static permittivity is too unsure to count as a result. A vibration at Γ is imaginary, at 48i cm⁻¹, so in r²SCAN+U the crystal would distort, unless zero-point motion or heat holds it. The ions' response holds only at a minimum. Moving the atoms along the vibration at 48i cm⁻¹ would lower the space group to P1. From the electrons and the real vibrations alone, the static permittivity would be 5.27 along b, and from 4.09 to 6.75 in the plane of a and c, with a mean of 5.37.", "The lowest optical vibration's kinetic energy is 100% F, and the highest one's 65% F and 35% Mn.", "By site, the lowest vibration's kinetic energy is 30% F5, 25% F6, 21% F2 and 20% F1.", "For comparison, the crystal was relaxed again and calculated wholly in PBEsol, with a U of 3.9 eV on Mn. Its volume there is 1.5% larger. Its gap on the k-mesh is then 1.90 eV. That gives a mean electronic permittivity of 2.55 and no firm static one, with the lowest vibration at 48i cm⁻¹. That relaxation, and any run in PBEsol with phonons or Berry phases, count in this record's times, but not in its values.", "The remaining notes are on the crystal's structure and ground state.", "The crystal lies 52 meV per atom above another structure of this formula, one built by analogy with a form of CaFe₂F₁₀, in space group Pban.", "The magnetic order is undecided, since the lowest states are too close to rank with confidence.", "The gap depends on the order: in r²SCAN+U and on the same k-points, another state, with a net moment of 6.0 μB per formula unit, has a gap that is 0.60 eV narrower."]}, "run_times": {"this_property": ["r²SCAN+U finite-difference Γ-point phonons with their ground state (13 atoms, 72 k-points, spin-polarised): 4.6 min on 16 vCPUs (AMD EPYC).", "r²SCAN+U single point with Berry-phase polarisation, 40 runs (13 atoms, 144 k-points, spin-polarised): 11 to 50 s each on 16 vCPUs, summing to 13 min.", "HSE06 single point (13 atoms, 30 k-points, spin-polarised): 25 s on 16 vCPUs (AMD EPYC).", "HSE06 DFPT permittivity and Born charges with their ground state (13 atoms, 30 k-points, further k-points of its own for the field's response, spin-polarised): 4.3 min on 32 vCPUs (Intel Xeon).", "PBEsol+U single point (13 atoms, 60 k-points, spin-polarised): 19 s on 4 vCPUs (AMD EPYC).", "PBEsol+U single point (13 atoms, 245 k-points, spin-polarised): 20 s on 16 vCPUs (AMD EPYC).", "PBEsol+U relaxation (13 atoms, 60 k-points, spin-polarised, 6 steps): 14 s on 16 vCPUs (AMD EPYC).", "PBEsol+U single point with band energies, 3 runs (13 atoms, 245 k-points, spin-polarised): from 21 s (bands at 15 k-points) to 34 s (bands at 185 k-points) on 16 vCPUs (AMD EPYC), summing to 84 s.", "PBEsol+U DFPT Γ-point phonons, permittivity and Born charges with their ground state (13 atoms, 75 k-points, further k-points of its own for the field's response, spin-polarised): 69 s on 16 vCPUs (AMD EPYC).", "Together these used 7.9 vCPU-hours."]}}